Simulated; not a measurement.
{"formula": "Mn2ZnGa", "space_group": "P4/mmm", "property": "magnetocrystalline anisotropy and orbital moments", "method": {"name": "r²SCAN with spin–orbit coupling, in the projected form, by second variation, summed by tetrahedra", "program": "dft", "known_error": "On 20 ferromagnetic metals in our tests, given their measured structures and orders, it had the measured easy direction for 16 and the anisotropy constant within a factor of two for 10, but another order can reverse its sign. r²SCAN has no unique form for spins that can tilt. On 60 random magnets with small cells, in the DFT code but with smearing, older PAW data and coarser k-meshes, the spin–orbit part in its multicollinear form, which we trust less, differed from the projected form's by a median of 21%, and had the other sign for 6. In the projected form, second variation came within 10% of self-consistent runs for 56 of the 58 of those that had both."}, "notes": ["These values belong to the calculated collinear order, which may well not be the real one, and another order would have others.", "In the calculated order, spins are opposed in half of the Mn–Mn pairs at 2.82 Å and in all at 3.18 Å. The real crystal's pattern can be another.", "The anisotropy is for 0 K, and includes the dipolar energy. We haven't tested the orbital moments against measurements.", "The remaining notes are on the crystal's structure and ground state.", "r²SCAN can give a metal moments that are too large, or that the real one lacks, and can choose the wrong order.", "r²SCAN's large moments on Mn made several metals' volumes over 5% too large in our tests."], "values": {"anisotropy_constant_MJ_per_m3": 0.031, "anisotropy_energy_meV_per_magnetic_atom": 0.0054, "easy_axis": "c", "direction_is_clear_of_the_k_point_error": true, "orbital_moments_μB": {"spins along c": {"Mn": 0.01}, "spins along a": {"Mn": 0.01}}}, "structure": {"cell": {"a": 3.176, "c": 5.645}, "sites": [["Mn", "2g", 0, 0, 0.2504], ["Zn", "1c", 0.5, 0.5, 0], ["Ga", "1d", 0.5, 0.5, 0.5]], "relaxed_in": "r²SCAN", "starting_structure": "a calculated one from the Alexandria database"}, "ground_state": {"method": "r²SCAN", "program": "dft", "energy_above_hull_meV_per_atom": null, "magnetic_order": "antiferromagnetic"}, "notes_on_the_results": {"notes": ["Spin–orbit coupling is added to the collinear state by second variation. In r²SCAN the spin moments within atomic spheres are Mn ±3.65 μB.", "The easy axis is c. Spins at right angles to it, along a, cost 0.0054 meV per magnetic atom more, so K = 0.0305 MJ/m³, to within about 0.0064 from the k-points and how they are summed.", "In meV per magnetic atom, the energy along a less that along c is made of −0.0308 from spin–orbit coupling in second variation with smearing, +0.0003 from removing the smearing and +0.0359 from the dipolar fields between the atoms (without a sample's shape). Half the change in each element's spin–orbit energy is Mn −0.0451, Zn −0.0131, Ga +0.0271. That splits what two elements cause together equally between them, and would add up to the first part if second order were exact.", "Orbital moments are means over a site's atoms, projected on orthogonalised (Löwdin) atomic orbitals, in second variation, and positive where parallel to the atom's spin.", "The dipolar part is summed over the spin density of the run without spin–orbit coupling. It leaves out each atom's field on itself, taking an atom to be all the points that lie nearest to it. With touching spheres as the atoms, it would be +0.0319 meV per magnetic atom, in place of +0.0359.", "In its projected form, r²SCAN sees the spin density only along the direction that is being tested, so a tilt of the spins away from that direction has no exchange field.", "The finest k-mesh has 3,456 points. The directions' energies are summed on it by tetrahedra, which have no smearing but converge more slowly with the k-mesh. The density, the spin and orbital moments and the elements' shares have a Gaussian smearing of 0.1 eV. The PAW data and the cutoff, of 528 eV, are the defaults of the DFT code.", "The remaining notes are on the crystal's structure and ground state.", "The energy above the hull isn't given."]}, "run_times": {"this_property": ["r²SCAN single point (8 atoms, 432 k-points, spin-polarised): 11 s on 4 vCPUs (Intel Xeon).", "NumPy and SciPy, dipolar sum over the spin density: 3 s on 4 vCPUs (Intel Xeon).", "r²SCAN single point with force-theorem magnetic anisotropy, continued from the converged state (8 atoms, 432 k-points, 3,456-point k-mesh for the non-self-consistent bands, spin-polarised): 2.2 min on 4 vCPUs (Intel Xeon).", "Together these used 9.9 vCPU-minutes."]}}